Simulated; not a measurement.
{"formula": "Ca2CuRh3O8", "space_group": "Cm", "property": "band gap and magnetic moments under pressure", "method": {"name": "r²SCAN, from cells of slightly less and more volume with the shape and atoms relaxed, at 0 K", "program": "dft", "known_error": "In our tests of r²SCAN on nine mostly stiff crystals without moments, the gap's dE/d ln V was on average 1.0 eV from the measured one and its dE/dP 7 meV per GPa, though a soft crystal's error per GPa can be many times that, and those tests say nothing of a magnet's slopes."}, "notes": ["The remaining notes are on the crystal's structure and ground state.", "r²SCAN binds monovalent Cu in oxides too weakly against divalent Cu and the metal, by about 0.1 eV for each Cu atom in our test against measurement. So it makes Cu₂O unstable against CuO and Cu, though the real one is stable.", "r²SCAN can choose the wrong magnetic order, or give one to a crystal that really has none."], "caution": "The crystal's structure or ground state is in some doubt; see the notes after the results.", "values": {"gap_slope_with_pressure_meV_per_GPa": 12.7, "gap_slope_with_log_volume_eV": -1.47, "least_direct_gap_slope_with_log_volume_eV": -1.8, "log_moment_slope_with_log_volume": -0.22, "hydrostatic_bulk_modulus_GPa": 116}, "structure": {"cell": {"a": 10.469, "b": 6.286, "c": 6.589, "beta": 125.25}, "sites": [["Ca", "2a", 0, 0, 0], ["Ca", "2a", 0.3694, 0, 0.1086], ["Cu", "2a", 0.5632, 0, 0.7154], ["Rh", "2a", 0.0025, 0, 0.4966], ["Rh", "4b", 0.2531, 0.2513, 0.4999], ["O", "2a", 0.2424, 0, 0.6918], ["O", "2a", 0.2635, 0, 0.3161], ["O", "2a", 0.738, 0, 0.6872], ["O", "2a", 0.7651, 0, 0.3114], ["O", "4b", 0.0205, 0.2206, 0.2967], ["O", "4b", 0.4952, 0.2788, 0.7114]], "relaxed_in": "r²SCAN", "starting_structure": "a calculated one from the Alexandria database"}, "ground_state": {"method": "r²SCAN", "program": "dft", "energy_above_hull_meV_per_atom": 69, "band_gap_eV": 0.17, "magnetic_order": "antiferromagnetic"}, "notes_on_the_results": {"notes": ["With 1% less and more volume (steps of 0.01 in ln V), and the shape and atoms relaxed, in the same magnetic order, the pressure changes by +1.16 and −1.15 GPa, which is a bulk modulus of 116 GPa. Each 1% of volume changes a by 0.35%, b by 0.12% and c by 0.06%, and the angles too.", "The r²SCAN gap changes by +15 meV when squeezed and by −15 meV when stretched, so dE/d ln V is −1.47 eV and dE/dP is 12.7 meV per GPa.", "The least direct gap changes by +18 meV when squeezed and by −18 meV when stretched, so its dE/d ln V is −1.80 eV and its dE/dP is 15.5 meV per GPa.", "The integral of the spin density's size, which is 0.13 μB per atom, changes by +0.22% when squeezed and by −0.23% when stretched, so d ln m/d ln V is −0.22.", "The remaining notes are on the crystal's structure and ground state.", "The crystal's relaxation began in space group R3m with 14 atoms in the primitive cell, and didn't keep that symmetry.", "Without a U, the gap in r²SCAN of a compound with moments on an open d shell can be several times too narrow.", "The ground state leaves out spin–orbit coupling, which is strong on Rh, and can change or remove the moments, and with them the order and any gap."]}, "run_times": {"this_property": ["r²SCAN relaxation in a fixed cell, 9 runs (28 atoms, 108 k-points, spin-polarised): from 44 s (3 steps) to 81 s (5 steps) on 16 vCPUs (AMD EPYC), summing to 9.8 min.", "r²SCAN single point with band energies, 3 runs (28 atoms, 108 k-points, spin-polarised): from 78 s (bands at 109 k-points) to 1.9 min (bands at 121 k-points) on 16 vCPUs (AMD EPYC), summing to 4.8 min.", "Together these used 3.9 vCPU-hours."]}}